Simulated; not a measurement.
{"title": "SnCl₄(g) → SnCl₃* + Cl*, at the two atoms of one dimer (bare Ge and bare Ge) on otherwise H-covered Si(001)-2×1", "sort": "dissociative adsorption", "process": "epitaxy on Si from the vapour, or its doping, pretreatment or contamination", "equation": "SnCl₄(g) → SnCl₃* + Cl*", "surface": "H-covered Si(001)-2×1: rows of dimers, eight to a cell. Each dangling bond bears H, except at the reacting site. The site is the two atoms of one dimer (Ge and Ge), which are bare. What it costs to uncover a site isn't counted. In the equation, * marks a group on the surface.", "molecules": ["tin tetrachloride"], "series": [{"series": "dissociative adsorption, as the reaction changes (crystal: Si; face: (001)-2×1; cover of the other sites: H; at the two atoms of one dimer (bare Ge and bare Ge))", "what_changes": "the reaction", "here": "SnCl₄(g) → SnCl₃* + Cl*"}, {"series": "dissociative adsorption, as the site's atoms change (reaction: SnCl₄(g) → SnCl₃* + Cl*; crystal: Si; face: (001)-2×1; cover of the other sites: H; site: the two atoms of one dimer)", "what_changes": "the site's atoms", "here": "at the two atoms of one dimer (bare Ge and bare Ge)"}, {"series": "dissociative adsorption, as the site changes (reaction: SnCl₄(g) → SnCl₃* + Cl*; crystal: Si; face: (001)-2×1; cover of the other sites: H; site's atoms: Ge and Ge)", "what_changes": "the site", "here": "at the two atoms of one dimer (bare Ge and bare Ge)"}], "method": {"slab": "The slab has 7 atomic layers, and was built at the bulk's r²SCAN+rVV10 lattice constants. Its lowest two layers are held, as is the underside's ending of H. The top's reconstruction and cover were chosen, and weren't tested against others. For this record DFT relaxed all but the 64 held atoms of the slab's 158 (Ge₂Si₁₁₀H₄₆), in a periodic cell of 15.37 by 15.37 Å at 90° (2.36 nm²) that is 27.5 Å high.", "dft": "Plane-wave PAW DFT in our DFT code, with a cutoff of 510 eV (around which the plane waves fade out), the single k-point (0.25, 0.25), Gaussian smearing of 0.02 eV and a dipole correction. Each gas is one molecule in a box, at the same cutoff. Structures were converged on r²SCAN+rVV10's own forces, to 0.03 eV/Å unless a doubt says otherwise, by our optimiser, in which a learned potential only chooses the next point. Each energy is then a single point with a search for lower electronic states, magnetic ones included. The values in HSE06-D3(BJ), rev-vdW-DF2, RPBE and ωB97M-V are such single points on r²SCAN+rVV10's structures, and not those methods' own minima or saddles. RPBE has no dispersion term, so can put a state that dispersion binds, as it does a large adsorbed molecule, far too high.", "search": "Paths were searched with the potential PET-MAD (PET-MAD-S 1.6, learned from r²SCAN without spin), with D3(BJ) added. From 2 choices of reacting atoms it relaxed 80 poses with the bonds half made, tried to climb from 8 of them to saddles, and drove the bonds from 10 other starts, and found 3 paths, repeats included. One of the lowest paths was then tried in DFT. A lower path, or another reaction altogether, may exist. Any barrier between the gas and the path's start wasn't searched for in DFT.", "zero_point_terms": "They are harmonic, from the vibrations of 11 atoms at and around the reacting bonds, with all the others held. Each is for r²SCAN+rVV10's own states, and needn't suit a method whose value is between others."}, "known_errors": ["This sort of step missed our check against measurements. Against 3 measured activation energies of hydrides' and HCl's sticking on Si(001) and Ge(001), with zero-point terms added and the lowest of our mechanisms for each, r²SCAN+rVV10 was off by 0.33 eV on average (98% of their mean size), and too low in each. On the same structures the error was 0.26 eV (77%) in HSE06-D3(BJ), 0.21 eV (62%) in rev-vdW-DF2, 0.19 eV (57%) in RPBE. An apparent activation energy of sticking is only a rough measure of the saddle's energy from the gas.", "In 94 random steps of this kind, a second search with two to four times the tries found a path more than 0.1 eV lower, or one with no barrier, in 6, where barriers averaged 1.0 eV. Six slower ones hadn't ended, and neither search can find a mechanism that wasn't among its routes.", "On our structures, mostly of non-metals, VASP's single points repeated 133 of r²SCAN+rVV10's barriers to 0.008 eV on average (1% of their mean size), and 159 reaction energies to 0.012 eV (1%). A finer k-mesh moved such values by under 0.01 eV on average (under 1%), and by 0.17 eV at most.", "Energies are electronic ones, extrapolated to no smearing, with no zero-point, thermal or entropy terms and no spin–orbit coupling. They hold for this slab and coverage, and the slab's size wasn't varied for this case."], "reacting_bonds": {"site_and_mechanism": "SnCl₃ goes to a surface Ge atom and Cl to the other", "bonds_to_form": ["Sn159–Ge12", "Cl160–Ge11"], "bonds_to_break": ["Sn159–Cl160"]}, "outcome": "No barrier was found along this path. DFT followed it downhill to the reacted state. It starts 0.30 eV below the reactants apart, with the gas's nearest atom 3.4 Å from one of the surface's.", "values": [{"quantity": "barrier from the path's start to its end", "definition": "No saddle was found, in r²SCAN+rVV10. The other methods didn't test that.", "eV": {"r²SCAN+rVV10": 0.0}}, {"quantity": "reaction energy", "definition": "The energy of the path's end less that of the reactants apart. It's negative where the step releases energy. The product is the minimum in which this path ends, and may not be the lowest.", "eV": {"r²SCAN+rVV10": -2.66, "HSE06-D3(BJ)": -2.94, "rev-vdW-DF2": -2.45, "RPBE": -1.48, "ωB97M-V": -2.82}, "agreement": "The slab's 4 methods with dispersion agree on the sign, and span 0.49 eV, or 18% of r²SCAN+rVV10's value. RPBE, without dispersion, has the same sign as r²SCAN+rVV10.", "zero_point_term_to_add_eV": {"r²SCAN+rVV10": 0.03}}], "states": {"about": "All of these are r²SCAN+rVV10's, unless a key names another method. An atom's number is its place in the cell, and a bonded neighbour is any atom within about 1.3 times the sum of the covalent radii, which at a saddle can be a mere contact. Energies count from the surface before the step, with any arriving gas far away. Bader's charges are left out where their basins were doubtful, and on a slab with covalent bonds between like atoms, where their signs can mislead. Löwdin's are on another scale, and are too positive by the electrons that their orbitals miss, as their mean shows. A slab's gap and edges are those of the whole thin slab at its k-points, surface states and underside included, so they aren't the material's own. Those points omit Γ, so they can overstate even the slab's gap, and serve only to compare states. Where a molecule has no bound empty level, its LUMO is a state of its box. The dipole is the whole cell's, and is positive where its positive end is on top.", "in_order": [{"state": "the surface before the step", "is": "a minimum", "bonded_neighbours_Å": {"Ge11": "Si23 2.38, Si27 2.38, Ge12 2.48", "Ge12": "Si24 2.47, Si28 2.47, Ge11 2.48"}, "loewdin_charges_e": {"Ge11": 0.19, "Ge12": -0.16, "mean of all atoms": 0.04}, "gap_eV": {"r²SCAN+rVV10": 1.22, "HSE06-D3(BJ)": 1.64}, "band_edges_from_the_vacuum_eV": {"r²SCAN+rVV10": {"highest_filled": -5.28, "lowest_empty": -4.06}, "HSE06-D3(BJ)": {"highest_filled": -5.48, "lowest_empty": -3.83}}, "dipole_e_Å": 0.16}, {"state": "the arriving gas", "is": "a molecule of SnCl₄", "lengths_Å": {"Sn159–Cl160": 2.29}, "bonded_neighbours_Å": {"Sn159": "Cl160 2.29, Cl163 2.30, Cl161 2.30, Cl162 2.30", "Cl160": "Sn159 2.29"}, "loewdin_charges_e": {"Sn159": 1.33, "Cl160": -0.27, "mean of all atoms": 0.05}, "homo_lumo_gap_eV": {"r²SCAN+rVV10": 4.75, "HSE06-D3(BJ)": 5.72}}, {"state": "the path's start", "is": "no minimum, but the point from which DFT's free relaxation began, as the potential's search placed it", "energy_eV": -0.3, "lengths_Å": {"Sn159–Ge12": 4.36, "Cl160–Ge11": 4.17, "Sn159–Cl160": 2.3}}, {"state": "the path's end", "is": "a minimum", "energy_eV": -2.66, "lengths_Å": {"Sn159–Ge12": 2.61, "Cl160–Ge11": 2.18, "Sn159–Cl160": 4.43}, "bonded_neighbours_Å": {"Ge11": "Cl160 2.18, Si27 2.39, Si23 2.39, Ge12 2.50", "Ge12": "Si28 2.39, Si24 2.39, Ge11 2.50, Sn159 2.61", "Sn159": "Cl163 2.32, Cl162 2.35, Cl161 2.35, Ge12 2.61", "Cl160": "Ge11 2.18"}, "loewdin_charges_e": {"Ge11": 0.29, "Ge12": -0.13, "Sn159": 1.04, "Cl160": -0.25, "mean of all atoms": 0.04}, "gap_eV": {"r²SCAN+rVV10": 1.97, "HSE06-D3(BJ)": 2.43}, "dipole_e_Å": -0.53}]}, "structures": {"about": "Positions in Å of the reacting groups and the atoms that hold them, with the vacuum along +z. The slab is periodic in its plane, so two bonded atoms may be printed a cell apart. The minima and saddles are r²SCAN+rVV10's.", "the path's start": "Ge11 8.74 7.69 14.68; Ge12 11.11 7.69 15.41; Si23 7.78 5.71 13.76; Si24 11.43 5.82 13.83; Si27 7.78 9.67 13.76; Si28 11.43 9.56 13.82; Sn159 10.54 7.53 19.72; Cl160 8.86 6.40 18.63; Cl161 12.57 6.54 19.34; Cl162 10.56 9.74 19.09; Cl163 10.11 7.43 21.98", "the path's end": "Ge11 8.33 7.69 14.95; Ge12 10.83 7.69 14.93; Si23 7.77 5.70 13.74; Si24 11.44 5.70 13.75; Si27 7.77 9.68 13.74; Si28 11.44 9.67 13.75; Sn159 11.98 7.67 17.28; Cl160 7.56 7.69 16.99; Cl161 13.44 5.83 17.41; Cl162 13.41 9.52 17.47; Cl163 10.79 7.61 19.27"}, "run_times": ["relaxations with the learned potential PET-MAD and D3(BJ) (158 atoms): 49 s on 8 vCPUs (AMD EPYC).", "search for the step's paths with the learned potential PET-MAD and D3(BJ) (163 atoms): 2,737 s on 16 vCPUs (Intel Xeon).", "r²SCAN+rVV10 relaxation in our DFT code, with the learned potential PET-MAD choosing the steps, 2 runs (158 to 163 atoms): 65 to 320 s each on 16 vCPUs (AMD EPYC).", "r²SCAN+rVV10 single point in our DFT code, with a search for lower electronic states, 4 runs (158 to 163 atoms): 97 to 160 s each on 16 vCPUs (AMD EPYC).", "r²SCAN+rVV10 relaxation of a molecule in our DFT code, with the learned potential PET-MAD choosing the steps (5 atoms): 12 s on 8 vCPUs (AMD EPYC).", "r²SCAN+rVV10 single point of a molecule in our DFT code, with a search for lower electronic states (5 atoms): 16 s on 8 vCPUs (AMD EPYC).", "r²SCAN+rVV10 search for saddles and their ends in our DFT code, with the learned potential PET-MAD choosing the steps (163 atoms): 537 s on 16 vCPUs (AMD EPYC).", "rev-vdW-DF2 single point of a molecule in our DFT code, with a search for lower electronic states (5 atoms): 15 s on 8 vCPUs (AMD EPYC).", "RPBE single point of a molecule in our DFT code, with a search for lower electronic states (5 atoms): 8 s on 8 vCPUs (AMD EPYC).", "HSE06-D3(BJ) single point of a molecule in our DFT code, with a search for lower electronic states (5 atoms): 21 s on 8 vCPUs (AMD EPYC).", "ωB97M-V single point of a molecule in our DFT code, with a search for lower electronic states (5 atoms): 60 s on 8 vCPUs (AMD EPYC).", "rev-vdW-DF2 single point in our DFT code, with a search for lower electronic states, 2 runs (158 to 163 atoms): 64 to 117 s each on 16 vCPUs (AMD EPYC).", "RPBE single point in our DFT code, with a search for lower electronic states, 2 runs (158 to 163 atoms): 59 to 80 s each on 16 vCPUs (AMD EPYC).", "HSE06-D3(BJ) single point in our DFT code, with a search for lower electronic states, 2 runs (158 to 163 atoms): 24 to 28 s each on one H200.", "ωB97M-V single point in our DFT code, with a search for lower electronic states, 2 runs (158 to 163 atoms): 76 to 78 s each on one H200.", "r²SCAN+rVV10 force constants by finite differences in our DFT code, 2 runs (158 to 163 atoms): 391 to 1,611 s each on 16 vCPUs (AMD EPYC, Intel Xeon).", "r²SCAN+rVV10 force constants by finite differences in our DFT code (5 atoms): 138 s on 8 vCPUs (AMD EPYC)."]}